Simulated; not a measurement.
{"formula": "BaCe2ZnN4", "space_group": "Cmcm", "property": "effective masses", "method": {"name": "r²SCAN without spin–orbit coupling or phonons, as the bare bands' conductivity masses, averaged over each edge's carriers at 300 K", "program": "The DFT code and BoltzTraP2 26.3.1"}, "notes": ["A carrier's mass is the harmonic mean over directions.", "The distance to the next band is the least at one k-point, among the states within 0.1 eV of the edge.", "Coordinates of k are in the reciprocal axes of the conventional cell.", "The remaining notes are on the crystal's structure and ground state.", "The gap in r²SCAN is typically 20 to 30% too narrow, by our tests."], "caution": "Some of these results are doubtful; see the notes after them.", "values": {"electron_mass_mₑ": 7.3, "electron_masses_by_direction_mₑ": {"along a": 3.0, "along c": 20, "along b": 32}, "electron_density_of_states_mass_mₑ": 11, "effective_density_of_conduction_states_at_300_K_per_cm3": 8.6e+20, "conduction_bottom_at": "near k = (0, 0.5, 0)", "distance_to_the_next_conduction_band_eV": 0.0, "hole_mass_mₑ": 1.7, "hole_masses_by_direction_mₑ": {"along a": 1.0, "along b": 1.8, "along c": 5.2}, "hole_density_of_states_mass_mₑ": 4.3, "effective_density_of_valence_states_at_300_K_per_cm3": 2.3e+20, "valence_top_at": "zone-boundary point k = (0.5, 0.5, 0)", "distance_to_the_next_valence_band_eV": 0.0}, "structure": {"cell": {"a": 3.616, "b": 12.083, "c": 11.878}, "sites": [["Ba", "4c", 0, 0.0988, 0.25], ["Ce", "8f", 0, 0.3672, 0.0529], ["Zn", "4c", 0, 0.8301, 0.25], ["N", "4a", 0, 0, 0], ["N", "4c", 0, 0.4195, 0.25], ["N", "8f", 0, 0.2533, 0.6046]], "relaxed_in": "r²SCAN", "starting_structure": "a calculated one from the Alexandria database"}, "ground_state": {"method": "r²SCAN", "program": "dft", "energy_above_hull_meV_per_atom": 0, "magnetic_order": "none"}, "notes_on_the_results": {"notes": ["HSE06 puts the conduction bottom at zone-boundary point k = (0, 1, 0), so the electrons' masses may differ from these.", "HSE06 puts the valence top at zone-boundary point k = (0, 1, 0.5), so the holes' masses may differ from these.", "The conduction band may be cerium's 4f, which r²SCAN misplaces."], "on_the_method": {"known_error": "We have no test on bands as narrow as its electrons', whose masses depend strongly on the functional, and whose real carriers often hop as small polarons."}}, "run_times": {"this_property": ["r²SCAN single point with band energies, 5 runs (16 atoms, 48 k-points): from 22 s (bands at 253 k-points) to 33 s (bands at 320 k-points) on 16 vCPUs (Intel Xeon), summing to 2.3 min.", "r²SCAN single point with band energies, 2 runs (16 atoms, 48 k-points): 29 s (bands at 1 k-point) and 30 s (bands at 5 k-points) on 4 vCPUs (Intel Xeon).", "BoltzTraP2, band interpolation and Boltzmann transport (16 atoms, 23 bands, 522 irreducible k-points): 22 s on 4 vCPUs (AMD EPYC).", "Together these used 42 vCPU-minutes."]}}